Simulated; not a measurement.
{"formula": "HfZrO4", "space_group": "Cmmm", "property": "a dopant's or impurity's charge states, levels and formation energy", "of": {"defect": "La on Hf's site"}, "series": ["Guests on Hf's site in HfZrO4 (Cmmm)", "La on Hf's site in different crystals"], "results": {"r²SCAN": {"method": {"name": "r²SCAN supercell at one k-point, searched from several starting structures in PBEsol, corrected for its size, and set against HSE06's band edges, with the energies of the states that are stable or nearly so from a larger supercell of 144 atoms", "program": "VASP 6.6.1 for the supercells and the alignment of the band edges, and our DFT code for the host's permittivities, gap in HSE06 and competing phases, with our own scripts for the search, the relaxations and the size correction", "known_error": "As it's run here, 23 levels of single acceptors were 0.20 eV from measured ones on average, or 48% of their mean depth, and mostly too deep. It gave no value for 1 more, which may be the harder ones. The tests of the method as it's run here weren't blind: the calculation, and our rules for which values count, were refined after results on those cases had been seen, though nothing was fitted to them. With earlier builds and no larger supercell, a blind test missed our pass mark on 15 acceptors, whose depths were 0.20 eV from measured ones on average (75% of the mean depth), and mostly too large. Localised holes have come out as much as 0.8 eV too deep, which for Zn in Ga₂O₃ was 108% of the measured depth. Formation energies were checked only for 8 interstitial 3d metals in Si, and were 0.43 eV (16%) from measured ones on average, and mostly too low.", "formation_energies": "They are VASP's, all lowered by 0.04 eV, which is our DFT code's difference from it on single points at a charge of −1, each with its own elements. That is because VASP's PAW files here are lighter."}, "values": {"host_band_gap_in_HSE06_eV": 5.3, "stable_charges": [1, 0, -1], "transition_levels": [{"charges": "+1/0", "above_valence_band_eV": null, "below_conduction_band_eV": null}, {"charges": "0/-1", "rests_on": "the carrier's orbital in the distorted cell without it, which avoids self-interaction", "above_valence_band_eV": 0.63, "below_conduction_band_eV": 4.67, "kind": "hole localised at the defect"}], "formation_energy_with_fermi_level_at_valence_band_top_eV": {"+1": 2.57, "0": 2.99, "-1": 3.62}, "formation_energy_with_fermi_level_in_mid_gap_eV": 0.97, "growth_for_these_energies": {"favours_the_defect": "most", "chemical_potentials_from_elements_at_0_K_eV": {"La": -8.08, "Hf": -9.21}, "in_equilibrium_with": ["the phases into which the crystal would decompose, in its place", "O₂ gas at 1000 K and 1 bar", "solid HfO₂ from the Materials Project", "solid La₂Hf₂O₇ from the Materials Project"]}, "unpaired_electrons": {"+1": 0, "0": 1, "-1": 0}, "capture_of_a_carrier": {"charge_before": 0, "captures": "electron", "zero_phonon_line_eV": 4.67, "relaxation_energy_eV": 1.27, "mean_phonon_energy_meV": 50, "huang_rhys_factor": 25.4, "classical_barrier_to_nonradiative_capture_eV": 2.28, "emission_peak_if_radiative_eV": 3.4, "emission_width_at_300_K_eV": 0.69}, "further_charges_may_be_stable": true}, "bader_charges": {"method": "Bader's partition of r²SCAN's density in our DFT code, on VASP's structures and spins, in units of e. They are usually much smaller than formal charges.", "by_the_cell's_charge": {"+1": {"guest": 2.17, "atom_that_it_replaces": 2.75, "nearest_neighbours": [{"element": "O", "count": 6, "mean_charge": -1.23, "in_the_perfect_crystal": -1.37}]}, "−1": {"guest": 2.16, "atom_that_it_replaces": 2.75, "nearest_neighbours": [{"element": "O", "count": 6, "mean_charge": -1.34, "in_the_perfect_crystal": -1.37}]}}}, "second_code": {"method": "Our DFT code repeated the stable states in r²SCAN as single points on VASP's structures and spins, with its own PAW files and its own energies of the elements. It then searched each for a lower electronic state, with the spin free and the atoms held. The structures, the band edges, any change in a larger supercell and any hydrogen-like estimate are taken from the first calculation, so those aren't checked. For a localised carrier only the closed shell at its structure was repeated, since its energy is taken from that.", "levels_above_valence_band": {"(0/−1)": {"VASP_eV": 0.63, "dft_eV": 0.63, "difference_as_percent_of_the_gap": 0.1}}, "formation_energy_from_the_elements_in_mid_gap": {"VASP_eV": 2.14, "difference_as_percent": -1.9}, "search_by_charge": {"+1": "It found no state more than 0.05 eV lower.", "−1": "It found no state more than 0.05 eV lower."}}}, "HSE06": {"method": {"name": "HSE06 supercell at one k-point, with the atoms relaxed from where r²SCAN left them after a search in PBEsol, and corrected for its size, with r²SCAN's changes of energy in a larger supercell of 144 atoms", "program": "Our DFT code, after the semilocal runs in VASP 6.6.1, with our own scripts for the search, the relaxations and the size correction", "known_error": "As it's run here, 22 levels of single acceptors were 0.12 eV from measured ones on average, or 29% of their mean depth. It gave no value for 2 more, which may be the harder ones. The tests of the method as it's run here weren't blind: the calculation, and our rules for which values count, were refined after results on those cases had been seen, though nothing was fitted to them. It usually binds a localised hole less deeply than the study in r²SCAN does."}, "values": {"host_band_gap_eV": 5.36, "stable_charges": [1, -1], "transition_levels": [{"charges": "+1/-1", "above_valence_band_eV": 0.65, "below_conduction_band_eV": 4.71}], "further_charges_may_be_stable": true}}, "DD-RSH-CAM": {"method": {"name": "DD-RSH-CAM supercell at one k-point, with the atoms relaxed from where r²SCAN left them after a search in PBEsol, and corrected for its size, with r²SCAN's changes of energy in a larger supercell of 144 atoms", "program": "Our DFT code, after the semilocal runs in VASP 6.6.1, with our own scripts for the search, the relaxations and the size correction", "known_error": "As it's run here, 20 levels of single acceptors were 0.53 eV from measured ones on average, or 122% of their mean depth, and mostly too deep. We count that as a miss. It gave no value for 4 more, which may be the harder ones. The tests of the method as it's run here weren't blind: the calculation, and our rules for which values count, were refined after results on those cases had been seen, though nothing was fitted to them. Localised holes have come out over 1 eV too deep, which for Li in MgO is over 150% of the measured depth."}, "values": {"host_band_gap_eV": 6.52, "stable_charges": [1, 0, -1], "transition_levels": [{"charges": "+1/0", "above_valence_band_eV": 1.34, "below_conduction_band_eV": 5.18}, {"charges": "0/-1", "above_valence_band_eV": 1.39, "below_conduction_band_eV": 5.13}], "capture_of_a_carrier": {"charge_before": 0, "captures": "electron", "zero_phonon_line_eV": 5.13, "relaxation_energy_eV": 1.67, "mean_phonon_energy_meV": 48, "huang_rhys_factor": 34.8, "classical_barrier_to_nonradiative_capture_eV": 1.81, "emission_peak_if_radiative_eV": 3.47, "emission_width_at_300_K_eV": 0.78}, "further_charges_may_be_stable": true}}}, "formation_energy_from_the_elements_in_mid_gap": {"about": "The guest comes from its element at 0 K, and any atom that it replaces returns to its own, so no compound limits their chemical potentials. The Fermi level is in the middle of HSE06's gap, and each method has its own lowest charge there. The elements have r²SCAN's structures and magnetic orders in each method, but for weak moments and moves worth under 0.05 eV, and any change that r²SCAN found in a larger supercell is added in each. Unless it's noted otherwise, the r²SCAN and rev-vdW-DF2 values are VASP's, shifted by our DFT code's difference from it on single points in r²SCAN. The HSE06 value comes from the same code and supercells as its levels, with no dispersion forces. The rev-vdW-DF2 value comes from single points in VASP on r²SCAN's structures and spins, at each charge within 0.5 eV of the lowest in r²SCAN. HSE06's and rev-vdW-DF2's formation energies haven't been checked against measurements. HSE06's value rests on elemental Hf and La, and a hybrid is poorly suited to a metal with partly filled d bands.", "r²SCAN": {"program": "VASP, shifted towards our DFT code", "charge": -1}, "HSE06": {"program": "our DFT code", "charge": -1, "energy_eV": 2.01, "by_charge_with_fermi_level_at_valence_band_top_eV": {"+1": 3.39, "−1": 4.69}}, "rev-vdW-DF2": {"program": "VASP, shifted towards our DFT code", "charge": -1, "energy_eV": 1.92}}, "explaining_quantities": {"about": "These are for the first supercell, and the charges that came out stable, except those whose energy is only an estimate. Each functional relaxes from the last one's structure, and stops once it's predicted to gain under 8 meV more (16 in r²SCAN, after its first step), so distances may be a few hundredths of an Å off its own minimum, or still the last one's. One k-point can split bonds that should be equal, by as much as 6% for a soft centre in a narrow gap, and so a splitting of that size doesn't show a real distortion. A guest's move off its site may be false too. Orbitals are Kohn–Sham ones at the supercell's one k-point, which misses the band edges, and count from that functional's own valence-band top with no correction for the cell's charge, so they aren't transition levels. The nearest atoms needn't all be bonded.", "host_band_edges_on_r²SCAN's_structure_with_the_mean_potentials_aligned": {"r²SCAN": {"valence_band_top_eV": 0.0, "conduction_band_bottom_eV": 4.17}, "HSE06": {"valence_band_top_eV": -0.7, "conduction_band_bottom_eV": 4.59}}, "host_static_permittivity_in_r²SCAN_principal_values": [27.3, 30.3, 32.2], "r²SCAN": {"moments_and_shares": "within VASP's atomic spheres", "nearest_atoms_of_the_replaced_atom_Å": {"O": [2.08, 2.08, 2.09, 2.09, 2.09, 2.09]}, "by_charge": {"+1": {"nearest_atoms_Å": {"O": [2.28, 2.29, 2.31, 2.4, 2.45, 2.63]}, "guest_off_its_site_Å": 0.48, "largest_move_of_a_host_atom_Å": 1.01, "the_cell's_moment_μB": 0, "highest_filled_orbital": {"eV": -0.13, "percent_on_the_guest": 0}, "lowest_empty_orbital": {"eV": 3.18, "percent_on_the_guest": 8}}, "0": {"nearest_atoms_Å": {"O": [2.29, 2.29, 2.29, 2.42, 2.52]}, "guest_off_its_site_Å": 0.34, "largest_move_of_a_host_atom_Å": 0.39, "percent_of_the_trapped_carrier_on_the_guest": 1}, "-1": {"nearest_atoms_Å": {"O": [2.29, 2.29, 2.33, 2.33, 2.38, 2.38]}, "guest_off_its_site_Å": 0.13, "largest_move_of_a_host_atom_Å": 0.33, "the_cell's_moment_μB": 0, "highest_filled_orbital": {"eV": -0.15, "percent_on_the_guest": 0}, "lowest_empty_orbital": {"eV": 4.39, "percent_on_the_guest": 0}}}}, "HSE06": {"moments_and_shares": "Hirshfeld's and Voronoi's, in our DFT code", "nearest_atoms_of_the_replaced_atom_Å": {"O": [2.09, 2.09]}, "by_charge": {"+1": {"nearest_atoms_Å": {"O": [2.28, 2.3, 2.38, 2.43, 2.65]}, "guest_off_its_site_Å": 0.45, "largest_move_of_a_host_atom_Å": 1.01, "the_cell's_moment_μB": 0, "highest_filled_orbital": {"eV": -0.13, "percent_on_the_guest": 0}, "lowest_empty_orbital": {"eV": 4.87, "percent_on_the_guest": 7}}, "-1": {"nearest_atoms_Å": {"O": [2.29, 2.29, 2.32, 2.32, 2.37, 2.37]}, "guest_off_its_site_Å": 0.12, "largest_move_of_a_host_atom_Å": 0.3, "the_cell's_moment_μB": 0, "highest_filled_orbital": {"eV": -0.16, "percent_on_the_guest": 0}, "lowest_empty_orbital": {"eV": 5.53, "percent_on_the_guest": 0}}}}, "DD-RSH-CAM": {"moments_and_shares": "Hirshfeld's and Voronoi's, in our DFT code", "nearest_atoms_of_the_replaced_atom_Å": {"O": [2.09, 2.09, 2.09, 2.09]}, "by_charge": {"+1": {"nearest_atoms_Å": {"O": [2.29, 2.31, 2.39, 2.41, 2.69]}, "guest_off_its_site_Å": 0.4, "largest_move_of_a_host_atom_Å": 1.01, "the_cell's_moment_μB": 0, "highest_filled_orbital": {"eV": -0.14, "percent_on_the_guest": 0}, "lowest_empty_orbital": {"eV": 6.21, "percent_on_the_guest": 8}}, "0": {"nearest_atoms_Å": {"O": [2.25, 2.3, 2.3, 2.42, 2.53]}, "guest_off_its_site_Å": 0.35, "largest_move_of_a_host_atom_Å": 0.37, "the_cell's_moment_μB": 1, "moment_on_the_guest_μB": 0.01, "highest_filled_orbital": {"eV": -0.17, "percent_on_the_guest": 0}, "lowest_empty_orbital": {"eV": 3.39, "percent_on_the_guest": 1}}, "-1": {"nearest_atoms_Å": {"O": [2.29, 2.3, 2.32, 2.32, 2.37, 2.37]}, "guest_off_its_site_Å": 0.11, "largest_move_of_a_host_atom_Å": 0.3, "the_cell's_moment_μB": 0, "highest_filled_orbital": {"eV": -0.16, "percent_on_the_guest": 0}, "lowest_empty_orbital": {"eV": 6.7, "percent_on_the_guest": 0}}}}}, "structure": {"host": {"relaxed_in": "r²SCAN", "relaxed_by": "our DFT code", "cell": {"a": 6.855, "b": 6.871, "c": 3.238}, "sites": [["Hf", "2a", 0, 0, 0], ["Zr", "2c", 0.5, 0, 0.5], ["O", "4g", 0.3043, 0, 0], ["O", "4j", 0, 0.1935, 0.5]], "starting_structure": "a calculated one from the Materials Project"}, "defect_in_r²SCAN": {"supercell_vectors_Å": [[6.855, -6.871, 0.0], [-6.855, -6.871, 0.0], [0.0, 0.0, -9.715]], "the_16_nearest_atoms_from_the_guest_by_charge_Å": {"+1": [["O", 0.0, -1.06, 2.02], ["O", -2.24, 0.48, 0.11], ["O", 2.25, 0.48, 0.11], ["O", 0.02, 1.72, -1.67], ["O", 0.02, 1.72, 1.74], ["O", -0.51, -1.39, -2.17], ["O", 1.39, -2.81, 0.17], ["O", -1.23, -2.91, 0.08], ["Hf", -0.04, 0.51, -3.29], ["Hf", 0.0, 0.46, 3.3], ["Zr", -0.05, -3.1, 1.79], ["Zr", 0.26, -3.31, -1.42], ["O", 2.05, 0.4, -3.07], ["O", -2.12, 0.54, -3.13], ["Zr", -3.49, 0.51, -1.5], ["Zr", 3.51, 0.5, -1.49]], "0": [["O", 0.0, -1.17, 1.95], ["O", 2.25, 0.39, -0.01], ["O", -2.25, 0.39, -0.01], ["O", 0.0, -1.17, -1.96], ["O", 0.0, 1.68, 1.74], ["O", 0.0, 1.71, -1.84], ["Hf", 0.0, 0.36, 3.25], ["O", -1.33, -3.01, 0.0], ["O", 1.32, -3.01, 0.0], ["Hf", 0.0, 0.23, -3.37], ["Zr", 0.0, -3.19, 1.65], ["Zr", 0.0, -3.19, -1.66], ["O", 2.07, 0.38, -3.2], ["O", -2.07, 0.38, -3.2], ["Zr", 3.47, 0.36, 1.63], ["Zr", -3.47, 0.36, 1.63]], "-1": [["O", -2.28, 0.16, 0.0], ["O", 2.29, 0.14, 0.0], ["O", 0.01, -1.33, -1.91], ["O", 0.02, -1.33, 1.92], ["O", 0.02, 1.53, -1.82], ["O", 0.01, 1.53, 1.83], ["Hf", 0.01, 0.14, -3.28], ["Hf", 0.01, 0.14, 3.29], ["O", -1.32, -3.23, 0.0], ["O", 1.35, -3.24, 0.0], ["Zr", 0.01, -3.35, -1.64], ["Zr", 0.01, -3.35, 1.65], ["O", -1.34, 3.54, 0.0], ["O", 1.36, 3.54, 0.0], ["Zr", -3.48, 0.14, -1.63], ["O", -2.1, 0.14, -3.22]]}}}, "notes": {"on all the methods": ["Charges from +1 to −1 were calculated, in a supercell of 72 atoms whose images lie 9.7 Å apart. There, at one mean-value k-point, away from Γ, VASP relaxed 45 defect structures with PBEsol, and then, with r²SCAN, the best at each charge that the defect held. A relaxation stops, often at its first step in the second functional, once it is predicted to gain under 4 meV more in the first or 8 meV in the second (16 after its first step), and that gain is counted. One that runs out of steps may have up to 50 meV left. The size correction (after Kumagai and Oba) uses a static permittivity of 27 to 32 by axis. Of the structures in PBEsol, 16 began from random distortions, at charges of +1 and −1, and twelve of these came to no usable end. Where PBEsol left other forms near the best there, the lowest few were relaxed in r²SCAN too. Next, one in PBEsol began from the best structure of a nearby charge. Last, at +1, 15 in PBEsol began with two of the host's O atoms joined, which led to a lower state at a charge of +1. That stage, with its finds carried to nearby charges, lowered the first supercell's own state by 0.63 eV at +1. Since the first supercell's size can decide between close structures, one more of them, at a charge of −1, was relaxed in r²SCAN in a larger one too. No clearly lower state came of that.", "The search didn't go past a charge of +1, at which two O are bonded to each other. Such a state can often take a further hole, so a higher charge may be stable.", "This La has no valence electron left to give once the defect's charge is −1, so at +1 the further holes are on the host's atoms.", "Only the nearest neighbours are listed, so longer bonds may be left out.", "Every value leaves out spin–orbit coupling, which in r²SCAN hardly changes the host's gap.", "The host was relaxed with its symmetry kept. On a coarser k-mesh that both codes took, VASP's gap with the supercell's PAW files differs from our DFT code's in HSE06 by −0.014 eV (−0.3%), and in DD-RSH-CAM by −0.007 eV (−0.1%).", "DD-RSH-CAM's share of exact exchange comes from the electronic permittivity in r²SCAN, and wasn't made self-consistent. Fitted to the screening in the random-phase approximation on r²SCAN's bands, its inverse range is 1.44 Å⁻¹.", "The search can still miss a lower structure. In 91 settled defects of a random sample, twelve further random starting structures at each charge that they held lowered the least energy at some Fermi level by over 0.1 eV in 11, in r²SCAN's first supercell. The median of those falls was 0.4 eV (17% of the gap), and the largest 1.9 eV. Counting unstable charges too, 27 of 424 states fell by over 0.1 eV. This record's values include no such further random structures.", "To scale any error here, 0.1 eV is 1.9% of this crystal's gap in HSE06. The tests and other runs of ours that the methods' notes cite mostly used earlier builds of the programs."], "on r²SCAN": ["Aligned by the mean electrostatic potential, HSE06's valence-band top lies 0.70 eV below r²SCAN's, and its conduction-band bottom 0.42 eV above r²SCAN's, whose gap is 4.17 eV with the supercell's settings. Unless it is said below, a deep level stays put while those edges move, so its depth changes by that edge's shift.", "With r²SCAN, VASP also relaxed the states that are stable or nearly so in a larger supercell, of 144 atoms whose images lie 13.7 Å apart, and corrected them likewise. That changed their energies by −0.09 eV at +1, −0.20 eV at 0 with the hole trapped and −0.10 eV at −1. The results include those changes, while the structures are the first cell's. Any other charge takes the change of the nearest one that was repeated without a trapped carrier. Counting from the valence-band top, the first cell alone gave (+1/−1) at 0.53 eV. A still larger cell might move (0/−1) and the formation energy by up to as much again, either way.", "The level (+1/0) isn't settled, since if the localised hole comes out too deep, it comes out too near the valence band. The crossing (+1/−1) doesn't depend on that, and lies 0.52 eV above the valence-band top. At the level (0/−1) the hole is localised on a single O (one with 1 Hf, 1 La and 1 Zr neighbours). Its energy is taken from the orbital that it empties, in the distorted cell with that orbital filled, since r²SCAN would spread it out, and moves with the valence-band top from r²SCAN to HSE06.", "At a charge of −1, it has 6 O at 2.29 to 2.38 Å, where Hf had 6 O at 2.09 Å. At a charge of +1, it has 6 O at 2.28 to 2.63 Å, where Hf had 6 O at 2.09 Å, and lies 0.5 Å off the site, and one O atom has moved 1.0 Å away from the defect's site, and two O have formed a bond of 1.50 Å. At a charge of 0 the defect has the localised hole. 73% of its orbital is on one O. The O's bond to Hf, of 2.02 Å, lengthens by 0.11 Å, its bond to Zr, of 2.03 Å, lengthens by 0.17 Å, and its bond to La, of 2.38 Å, lengthens by 0.13 Å.", "These energies put the crystal 53 meV per atom above its competing phases of other formulas, so it is taken as level with them, which narrows the chemical potentials' range or fixes them.", "At a charge of 0 the defect can capture an electron from the conduction-band bottom, which frees 4.67 eV. The atoms then move, by 3.8 amu^½ Å in mass-weighted distance, and give 1.27 eV to phonons, so the emission peaks at 3.40 eV. That relaxation includes its change of +0.04 eV from the first supercell to the larger one in r²SCAN, since that cell changed the two charges' energies unequally. Of the first supercell's 1.23 eV, 0.37 eV is the correction for the cell's size, mostly for the ions' polarisation beyond it. The motion and its forces are only those within the cell. By the forces that set off that motion, the phonons' mean energy is 50 meV, and so the Huang–Rhys factor is 25. That makes the band 0.59 eV wide at half its height in the cold, and 0.69 eV at 300 K. The two states' parabolas cross 2.3 eV up, which is the classical barrier to capture without light. Any error in HSE06's gap passes into these energies. Stiff modes rule the phonons' mean energy, so the Huang–Rhys factor is a lower bound. The electron is taken from its band's edge, though by this method it first traps itself in this crystal, by 0.37 eV, which would lower the zero-phonon line by as much. In our tests of an earlier version of this method in GaN, emission peaks were 0.15 to 0.9 eV too low, or 4 to 26% of its gap.", "Where La has a partly filled d or f shell, its levels are less sure, since r²SCAN misplaces such a shell.", "By this method a hole also traps itself in the perfect crystal, by 0.34 eV, so no more than the rest of its depth binds it to the defect.", "These numbers aren't settled, and are only for information. Counted from the valence-band top, the runs put the level (+1/0) at 0.42 eV.", "O₂ is taken as no richer than at 1000 K and 1 bar, and all else is at 0 K. With the Fermi level less than 1.68 eV below the conduction-band bottom its energy is below zero, so it would form until it had pushed the Fermi level back. No growth is in equilibrium with so unstable a crystal. ", "The charge 0 is stable by only 0.10 eV, which is within this method's error, so it may not be stable at all. HSE06 often makes so wide a gap too narrow, by a few tenths of an eV or, in the widest, by over 2 eV, so levels may lie further from one edge or both than is given, and one just inside the true gap may be missed. The edges' error also passes into the formation energies of charged states, and of those with a shallow or localised carrier.", "The chemical potentials rest on energies at 0 K in r²SCAN, by our DFT code, of the elements, the host and any competing phases, each relaxed within its symmetry and searched for lower magnetic states in small cells. Those phases were picked from lists of known and predicted crystals by earlier calculations and learned potentials' estimates, so one may have been missed. Unmeasured cells that seem to be only the host with a little of the guest weren't counted."], "on HSE06": ["Our DFT code then relaxed the perfect cell and three of the defect's structures in HSE06, on the same lattice. The perfect cell's atoms moved by up to 0.01 Å, which gained 0.09 eV, and the defect's structures were given the same moves beforehand. The valence-band top and the gap of 5.36 eV are HSE06's by our DFT code for the crystal's own cell, whose atoms were relaxed likewise, but on a k-mesh and with its symmetry kept. That widened the gap by 0.06 eV.", "At each structure's end our DFT code searched for a lower electronic state, with the net spin free. The atoms were held in that search, so it can miss a state that is lower only once they have moved. For the states that count it found none more than 0.03 eV lower.", "With r²SCAN, VASP also relaxed the states that are stable or nearly so in a larger supercell, of 144 atoms whose images lie 13.7 Å apart, and corrected them likewise. That changed their energies by −0.09 eV at +1, −0.20 eV at 0 and −0.10 eV at −1. HSE06 wasn't run in that cell, and its energies at those charges are given the same changes. A still larger cell might move a level by up to as much again, either way. Any other charge takes the change of the nearest one that was repeated without a trapped carrier. Where its own hole is spread and not trapped, that state takes the change of the one without it.", "As the Fermi level rises through the gap, the defect's charge goes from +1 to −1. (+1/−1) lies 0.65 eV above the valence-band top and 4.71 eV below the conduction-band bottom. It takes more than one electron at once (negative U), and there the charge 0 lies 0.25 eV higher.", "Counting from the valence-band top, the study from r²SCAN's energies, in HSE06's gap of 5.30 eV on r²SCAN's structure, has (+1/0) unsettled at 0.42 eV; (0/−1) at 0.63 eV. That study's energy at a charge of 0 isn't plain r²SCAN's, whose self-interaction tends to spread a carrier. The trapped hole's energy is taken from its orbital, as calculated in the same structure without that carrier.", "At a charge of −1, it has 6 O at 2.29 to 2.37 Å, where Hf had 6 O at 2.10 Å.", "The defect's own relaxation in HSE06 gained 0.03 eV at +1, 0.01 eV at 0 and 0.02 eV at −1. With self-interaction taken out, the study in r²SCAN traps a hole 0.63 eV from the valence-band top, at a charge of 0. Methods can differ by half an eV or more on such a carrier, even on one structure.", "The following capture's numbers are only for information, and aren't settled, since one of its two states isn't counted as stable. At a charge of 0 the defect can capture an electron from the conduction-band bottom, which frees 4.96 eV. That relaxation includes its change of +0.04 eV from the first supercell to the larger one in r²SCAN, since that cell changed the two charges' energies unequally. Of the first supercell's 1.41 eV, 0.36 eV is the correction for the cell's size, mostly for the ions' polarisation beyond it. The motion and its forces are only those within the cell. By the forces that set off that motion, the phonons' mean energy is 48 meV, and so the Huang–Rhys factor is 30. That makes the band 0.62 eV wide at half its height in the cold, and 0.73 eV at 300 K. The two states' parabolas cross 2.1 eV up, which is the classical barrier to capture without light. Any error in HSE06's gap passes into these energies. This capture is at the level (0/−1), 0.40 eV above the valence-band top and 4.96 eV below the conduction-band bottom. That isn't among the levels above, since the state at a charge of 0 misses being stable by 0.25 eV where it comes nearest. In that state, with one unpaired electron and 79% of the atoms' spin on one O, it has 6 O at 2.26 to 2.52 Å, where Hf had 6 O at 2.10 Å, and lies 0.3 Å off the site.", "Where La has a partly filled d or f shell, its levels are less sure, since its starting structures and spins come from semilocal functionals, and a hybrid too can misplace such a shell.", "HSE06 often makes so wide a gap too narrow, by a few tenths of an eV or, in the widest, by over 2 eV, so levels may lie further from one edge or both than is given, and one just inside the true gap may be missed."], "on DD-RSH-CAM": ["Our DFT code then relaxed the perfect cell and three of the defect's structures in DD-RSH-CAM, on the same lattice. The perfect cell's atoms moved by up to 0.02 Å, which gained 0.13 eV, and the defect's structures were given the same moves beforehand. The valence-band top and the gap of 6.52 eV are DD-RSH-CAM's by our DFT code for the crystal's own cell, whose atoms were relaxed likewise, but on a k-mesh and with its symmetry kept. That widened the gap by 0.09 eV. DD-RSH-CAM's share of exact exchange falls from 100% at short range to 22% at long range, which is the inverse of the crystal's electronic permittivity, and is half way between at 0.3 Å. Where a band edge is made of d levels whose shell isn't full, DD-RSH-CAM's gap can be far too wide: by 1 to 3 eV in the monoxides from MnO to NiO (Liu et al., 2020, J. Phys.: Condens. Matter 32, 015502). In our tests it is 0.7 eV too wide in TiO₂, whose shell is empty, and in LiCoO₂, whose cobalt has no moment, it is 6.5 eV where HSE06 gives 4.2.", "At each structure's end our DFT code searched for a lower electronic state, with the net spin free. The atoms were held in that search, so it can miss a state that is lower only once they have moved. For the states that count it found none more than 0.03 eV lower.", "With r²SCAN, VASP also relaxed the states that are stable or nearly so in a larger supercell, of 144 atoms whose images lie 13.7 Å apart, and corrected them likewise. That changed their energies by −0.09 eV at +1, −0.20 eV at 0 and −0.10 eV at −1. DD-RSH-CAM wasn't run in that cell, and its energies at those charges are given the same changes. A still larger cell might move a level by up to as much again, either way. Any other charge takes the change of the nearest one that was repeated without a trapped carrier. Where its own hole is spread and not trapped, that state takes the change of the one without it.", "As the Fermi level rises through the gap, the defect's charge goes from +1 to 0, then −1. (+1/0) lies 1.34 eV above the valence-band top and 5.18 eV below the conduction-band bottom. (0/−1) lies 1.39 eV above the valence-band top and 5.13 eV below the conduction-band bottom.", "Counting from the valence-band top, the study from r²SCAN's energies, in HSE06's gap of 5.3 eV, has (+1/0) unsettled at 0.42 eV; (0/−1) at 0.63 eV. That puts (0/−1) 4.67 eV below HSE06's conduction-band bottom. That study's energy at a charge of 0 isn't plain r²SCAN's, whose self-interaction tends to spread a carrier. The trapped hole's energy is taken from its orbital, as calculated in the same structure without that carrier.", "At a charge of −1, it has 6 O at 2.29 to 2.37 Å, where Hf had 6 O at 2.10 Å. At a charge of 0, with one unpaired electron and 86% of the atoms' spin on one O, it has 6 O at 2.25 to 2.53 Å, where Hf had 6 O at 2.10 Å, and lies 0.3 Å off the site.", "The defect's own relaxation in DD-RSH-CAM gained 0.07 eV at +1, 0.04 eV at 0 and 0.02 eV at −1. With self-interaction taken out, the study in r²SCAN traps a hole 0.63 eV from the valence-band top, at a charge of 0. Methods can differ by half an eV or more on such a carrier, even on one structure.", "At a charge of 0 the defect can capture an electron from the conduction-band bottom, which frees 5.13 eV. The atoms then move, by 4.4 amu^½ Å in mass-weighted distance, and give 1.67 eV to phonons, so the emission peaks at 3.47 eV. That relaxation includes its change of +0.04 eV from the first supercell to the larger one in r²SCAN, since that cell changed the two charges' energies unequally. Of the first supercell's 1.63 eV, 0.37 eV is the correction for the cell's size, mostly for the ions' polarisation beyond it. The motion and its forces are only those within the cell. By the forces that set off that motion, the phonons' mean energy is 48 meV, and so the Huang–Rhys factor is 35. That makes the band 0.67 eV wide at half its height in the cold, and 0.78 eV at 300 K. The two states' parabolas cross 1.8 eV up, which is the classical barrier to capture without light. Any error in DD-RSH-CAM's gap passes into these energies. Stiff modes rule the phonons' mean energy, so the Huang–Rhys factor is a lower bound. This hybrid's light, as it's calculated here, wasn't checked against measurement.", "Where La has a partly filled d or f shell, its levels are less sure, since its starting structures and spins come from semilocal functionals, and a hybrid too can misplace such a shell.", "The charge 0 is stable by only 0.02 eV, which is within this method's error, so it may not be stable at all. In the study in r²SCAN, the last hole at a charge of +1 is bound hardly more deeply, if at all, than one that traps itself in the perfect crystal, which gains 0.34 eV with its self-interaction avoided. So it may belong or pass to the host, and that charge may not be stable.", "The search can miss holes that are trapped on separate anions, and the hybrid was given a further start for them only where its notes say so, on one choice of atoms. So a state with several holes may lie lower than any here, by some tenths of an eV or more, which would move or add levels on the valence band's side."]}, "run_times": ["HSE06 single point, with a search for lower states, in our DFT code, 2 runs (72 atoms): 173 to 493 s each on 8 vCPUs (AMD EPYC).", "HSE06 relaxation, with a search for lower states, in our DFT code, 4 runs (72 atoms): 308 to 1,582 s each on 8 vCPUs (AMD EPYC, Intel Xeon).", "HSE06 band edges of the host in our DFT code (6 atoms): 9 s on 16 vCPUs (AMD EPYC).", "HSE06 relaxation of the host's own cell in our DFT code (6 atoms): 38 s on 8 vCPUs (Intel Xeon).", "HSE06 band edges of the host in our DFT code (6 atoms): 15 s on 8 vCPUs (AMD EPYC).", "DD-RSH-CAM single point, with a search for lower states, in our DFT code, 2 runs (72 atoms): 315 to 762 s each on 8 vCPUs (AMD EPYC).", "DD-RSH-CAM relaxation, with a search for lower states, in our DFT code, 4 runs (72 atoms): 475 to 2,756 s each on 8 vCPUs (AMD EPYC, Intel Xeon).", "DD-RSH-CAM band edges of the host in our DFT code (6 atoms): 15 s on 16 vCPUs (AMD EPYC).", "DD-RSH-CAM relaxation of the host's own cell in our DFT code (6 atoms): 37 s on 8 vCPUs (AMD EPYC).", "DD-RSH-CAM band edges of the host in our DFT code (6 atoms): 45 s on 8 vCPUs (Intel Xeon).", "HSE06 single point of a reference in our DFT code, 2 runs (2 to 4 atoms): 61 to 67 s each on 8 vCPUs (AMD EPYC).", "r²SCAN single point, with a search for lower states, in our DFT code, 4 runs (72 atoms): 51 to 68 s each on 8 vCPUs (AMD EPYC).", "r²SCAN single point of a reference in our DFT code, 2 runs (2 to 4 atoms): 5 to 7 s each on 8 vCPUs (AMD EPYC)."]}